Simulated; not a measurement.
{"formula": "As2Se3", "space_group": "P2_1/c", "property": "doping limits", "method": {"name": "r²SCAN+rVV10 supercells of the charged native defects, at one k-point, corrected for their size, and set against HSE06's band edges, with the energies of some that come near setting a limit from a larger supercell of 120 atoms", "program": "VASP 6.6.1, with our DFT code for the band edges and the permittivity, and pydefect 0.10.1 for the correction", "known_error": "Where two crystals' limits differed by 0.75 eV or more, the one with the lower value had reached the higher measured carrier density in 26 of 26 p-type pairs, mostly against three oxides, and 36 of 47 n-type ones, and in wide gaps the limits can be too hopeful by 0.7 eV or more."}, "notes": ["The limits are from vacancies of As and Se; interstitial As and Se; the antisites Se on As and As on Se. Net charges are in brackets, with any spin. With its electrons paired, each is taken at its usual charges. Unpaired electrons are tried where one of those states has a level for them. A listed state needn't be the defect's stable one anywhere in the gap, and at a high charge may include carriers that the host traps beside it. The supercell has 60 atoms, and its images lie 10.0 Å apart. There, at one mean-value k-point, away from Γ, VASP relaxed 75 defect structures with PBEsol, and then, with r²SCAN+rVV10, each defect's best at each charge that it held. A relaxation stops, often at its first step in the second functional, once it is predicted to gain under 4 meV more in the first or 8 meV in the second, and that gain is counted. One that runs out of steps may have up to 50 meV left. The size correction (after Kumagai and Oba) uses a static permittivity of 7.4 to 14.9 by axis.", "A limit is the Fermi level at which the first of these native defects costs nothing, and says nothing of whether a dopant dissolves or is shallow.", "The remaining notes are on the crystal's structure and ground state.", "The gap in r²SCAN+rVV10 is typically 20 to 30% too narrow, by our tests."], "structure": {"cell": {"a": 4.327, "b": 10.001, "c": 12.799, "beta": 109.23}, "sites": [["As", "4e", 0.1074, 0.1756, 0.4892], ["As", "4e", 0.374, 0.1972, 0.7646], ["Se", "4e", 0.1291, 0.6195, 0.5972], ["Se", "4e", 0.3164, 0.0914, 0.3468], ["Se", "4e", 0.4409, 0.7022, 0.3782]], "relaxed_in": "r²SCAN+rVV10", "starting_structure": "a measured one from the Crystallography Open Database"}, "values": {"host_band_gap_eV": 2.0, "p_type_limit_above_valence_band_eV": -0.08, "n_type_limit_below_conduction_band_eV": 0.23, "growth_for_these_limits": "the best for each doping"}, "ground_state": {"method": "r²SCAN+rVV10", "program": "our DFT code", "energy_above_hull_meV_per_atom": 0, "magnetic_order": "none"}, "notes_on_the_results": {"notes": ["Aligned by the mean electrostatic potential, HSE06's valence-band top lies 0.24 eV below r²SCAN+rVV10's, and its conduction-band bottom 0.27 eV above r²SCAN+rVV10's, whose gap is 1.49 eV with the supercell's settings. The chemical potentials are bounded by the crystal's competing phases, calculated in our DFT code with r²SCAN+rVV10 at 0 K. Any lower form of its own formula is ignored.", "With r²SCAN+rVV10, VASP also relaxed the defects that come within 0.2 eV of setting a limit in a larger supercell, of 120 atoms whose images lie 15.7 Å apart, and corrected them likewise. That changed their energies by +0.17 eV for interstitial As (3+), +0.01 eV for Se on As (+), +0.03 eV for the Se vacancy (2+), +0.05 eV for interstitial As (2+, spin 1/2), −0.09 eV for the As vacancy (3−) and +0.04 eV for As on Se (−). The results include those changes, while the structures and the other defects' energies are the first cell's. The first cell alone gave a p-type limit of −0.03 eV and an n-type limit of 0.21 eV. In our tests, doubling the cell once more moved such defects' pinning levels by 0.03 eV on average, either way, and by 0.16 at most.", "p-type limit: −0.08 eV, counted from the valence-band top into the gap, and so inside the band. Only with the Fermi level there would interstitial As (3+) and Se on As (+) cost nothing. By HSE06's edges that is too near the edge to tell whether p-type doping is hindered. This is in the growth that favours p-type doping most, with chemical potentials, counted from the elements at 0 K, of −0.31 eV for As and −0.02 eV for Se.", "In that growth, with the Fermi level at the valence-band top, the formation energies, in the order in which the donors would pin it, are 0.25 eV for interstitial As (3+), 0.08 eV for Se on As (+), 0.49 eV for the Se vacancy (2+), 0.61 eV for interstitial As (2+, spin 1/2), 1.62 eV for interstitial As (5+) and 0.99 eV for the Se vacancy (+, spin 1/2). Where a defect costs more at a greater charge, by these energies it never takes that charge with the Fermi level in the gap. Interstitial As (3+) has 6 Se at 2.63 to 2.79 Å.", "n-type limit: 0.23 eV, counted from the conduction-band bottom into the gap. With the Fermi level there, the As vacancy (3−) and As on Se (−) cost nothing. By HSE06's edges that is too near the edge to tell whether n-type doping is hindered. This is in the growth that favours n-type doping most, with chemical potentials, counted from the elements at 0 K, of −0.01 eV for As and −0.22 eV for Se.", "In that growth, with the Fermi level at the conduction-band bottom, the formation energies, in the order in which the acceptors would pin it, are −0.68 eV for the As vacancy (3−), −0.23 eV for As on Se (−), 0.11 eV for the As vacancy (2−, spin 1/2), 0.52 eV for interstitial Se (2−), 0.35 eV for the Se vacancy (−, spin 1/2), 0.78 eV for the Se vacancy (2−) and 1.49 eV for interstitial Se (−, spin 1/2). Where a defect costs more at a greater charge, by these energies it never takes that charge with the Fermi level in the gap. Around the As vacancy (3−), its 3 nearest Se (at first 2.39 to 2.45 Å away) move by up to 0.5 Å outwards and 0.4 Å inwards.", "Interstitial As (4+) is left out, since it doesn't hold that charge here, and takes electrons from the valence band or from distant atoms. Whether a defect holds a charge was tested only in PBEsol or r²SCAN, so a state that is left out might be held with the Fermi level between r²SCAN's band edge and HSE06's. The p-type limit lies beyond r²SCAN's own band edge, so such a state could pin the Fermi level sooner. A hole or an electron in a wide orbital that is made of a band's own states is taken to move with that band's edge from r²SCAN to HSE06. The formation energies above include that change, which is 0.55 eV for the Se vacancy (2−)."]}, "run_times": {"this_property": ["Our DFT code, r²SCAN single point (20 atoms, 20 k-points): 11 s on 4 vCPUs (AMD EPYC).", "Our DFT code, r²SCAN single point (20 atoms, 84 k-points): 28 s on 16 vCPUs (Intel Xeon).", "Our DFT code, r²SCAN single point with band energies, 4 runs (20 atoms): from 7 s (48 k-points, bands at 4 k-points) to 19 s (20 k-points, bands at 61 k-points) on 16 vCPUs, summing to 57 s.", "Our DFT code, HSE06 single point with band energies (20 atoms, 24 k-points, bands at 6 k-points): 3.5 min on 32 vCPUs (AMD EPYC).", "Our DFT code, r²SCAN DFPT Γ-point phonons, permittivity and Born charges with their ground state (20 atoms, 45 k-points, 140-point k-mesh for the density and further k-points of its own for the field's response): 4.2 min on 16 vCPUs (AMD EPYC).", "pydefect, finite-size charge corrections, 94 runs: 2 to 4 s each on 4 vCPUs, summing to 3.4 min.", "Its runs, timed or not, include those on the perfect crystal, and any on an element, but not those behind its hull of competing phases."]}}